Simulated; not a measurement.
{"material": "amorphous SiO₂/largely crystalline HfO₂ with an oxide layer of 50% Ga and 50% Ti", "family": "dipole layers between amorphous silica and largely crystalline hafnia", "design": {"dopant": "Ga", "codopant": "Ti", "share": 50}, "added_cations_1e14_per_cm2": {"Ga": 3.63, "Ti": 3.63}, "method": "Learned potentials made this structure. NEP89 quenched the two films, and PET-MAD relaxed them, and then, with every mass set to 25 u, melted the middle of the stack at 5000 K, held it at 3200 K for 4.5 ps, cooled it to 1400 K in 9 ps and then to 100 K, and relaxed it. r²SCAN at 500 eV (PAW, Γ point, dipole correction) then relaxed it for up to 12 steps, towards 0.12 eV/Å. Atoms tagged 0 stayed where the potentials put them, and those tagged 2 moved as one body. The undoped stacks' and crystalline oxides' values were calculated beforehand in the DFT code, with the same PAW files. A threshold shift is the vacuum step of a blank, which is the same stack with a layer of HfO₂, less this stack's.", "check_against_measurements": "This method missed its check: for six elements, differences between mean shifts were 0.32 V off, where 0.25 was allowed and predicting no change gives 0.44. That supports a large change's direction, and not its size. The other quantities are unchecked. No measured shift was compared for Ga. Measured with Ti alone, in other stacks: about +0.25 V for 1 nm of its oxide (Maeng et al., Applied Physics Letters 96, 082905, 2010).", "limits": "There is no silicon channel, gate metal or fixed charge, and the layer was put at the interface by hand. The potentials have no explicit long-range electrostatics. PET-MAD's energies favour large dipoles more than r²SCAN's do, so it probably exaggerates differences between layers. The slab's free faces can set its gap. The melt's height is fixed by an assumed volume for each oxide, which the added thickness mostly repeats.", "note": "This is one small glass. Its step scatters from glass to glass by 0.6 to 1.2 V, depending on the layer, so only the mean of many is a prediction. A state's shares are as the DFT code divides it among the atoms, and another division would give other shares.", "zero_of_the_shifts": "The blank only adds HfO₂ to HfO₂, which should shift nothing, yet its vacuum step lies 0.26 ± 0.05 V from that of the stack with no layer, for an unknown cause. So the zero of these shifts is unsure by about that much, and those from the blank were mostly more negative than the measured ones.", "threshold_shift_of_all_cells_V": {"mean": 0.102, "standard_error": 0.063, "cells": 127, "mean_from_the_stack_with_no_layer": 0.364}, "r2SCAN": {"vacuum_step_hafnia_less_silica_eV": -1.108, "slab_gap_eV": 3.343, "highest_filled_state_shares": {"O": 0.95, "Si": 0.0, "Hf": 0.03, "Ti": 0.01, "Ga": 0.0}, "lowest_empty_state_shares": {"O": 0.19, "Si": 0.0, "Hf": 0.04, "Ti": 0.75, "Ga": 0.01}, "threshold_shift_V": -0.587, "largest_force_left_eV_per_angstrom": 0.104, "dopants": {"Ga": {"effective_coordination_number": 3.95, "oxygen_bond_angstrom": 1.859, "share_of_its_oxygens_on_Si": 0.07, "share_of_its_oxygens_on_Hf": 0.87}, "Ti": {"effective_coordination_number": 4.34, "oxygen_bond_angstrom": 1.879, "share_of_its_oxygens_on_Si": 0.1, "share_of_its_oxygens_on_Hf": 0.9}}, "Si_O_Si_bridges": 45, "oxygens_on_one_Si": 6, "O_O_bonds": 0}, "structure_from_the_learned_potentials": {"cell_angstrom": [10.5, 10.5, 29.0], "elements": "O O O O O Si Si O O O O O O O Si O O Si O O O Si Si Si Si O O Si O O O Si O Si O O O O O O O Si O O O Si O Si O O Si Si O O Si O Si O O Si Si O O O Si O Si O O Si O Si O O O O Hf Hf O Hf Hf O O O O O O O O Hf O O Hf Hf O Hf O Hf Hf O O O Hf O Hf Hf O Hf O Hf O O O O Hf O Hf Hf O Hf O Hf O Hf O O O O O O O O O O O O O O O Hf Hf Hf O O O O O O O Ti Ga O O Ti O Ti O O O O Ti Ga O O Ga Ga", "tags": "0001000011000001111000010111010011111001001001101011111011010011100111102112122122111112222121222111112112221121221212221112111222121122212121121111111111111111111111", "positions_angstrom": [[8.595, 2.858, 5.479], [7.49, 2.323, 7.789], [4.572, 2.184, 8.073], [4.367, 5.376, 12.259], [8.938, 7.068, 8.73], [7.246, 3.088, 6.38], [4.482, 1.883, 6.484], [7.182, 4.684, 6.662], [7.827, 3.369, 12.345], [4.542, 10.495, 10.412], [0.291, 10.341, 8.143], [3.583, 8.041, 6.027], [9.866, 8.601, 6.437], [5.073, 6.066, 6.591], [10.054, 2.414, 6.081], [10.114, 4.58, 11.834], [1.753, 6.112, 12.567], [4.095, 2.908, 9.48], [2.737, 2.173, 10.081], [5.875, 2.416, 5.8], [7.478, 7.368, 6.628], [3.532, 6.531, 6.631], [8.811, 2.454, 8.711], [4.0, 8.402, 12.485], [6.568, 6.095, 7.165], [8.79, 3.633, 9.769], [1.917, 9.818, 10.481], [2.452, 2.199, 11.682], [2.935, 6.519, 8.151], [3.709, 4.505, 9.656], [10.207, 0.818, 5.743], [3.209, 9.513, 6.614], [2.162, 3.68, 12.185], [9.692, 8.675, 11.946], [0.383, 9.356, 12.778], [1.733, 5.954, 16.056], [8.996, 1.138, 9.616], [2.65, 5.409, 5.817], [6.499, 6.269, 8.786], [5.323, 2.478, 10.504], [4.184, 0.282, 6.239], [2.167, 3.931, 6.358], [1.179, 5.748, 10.049], [8.343, 9.506, 8.256], [10.048, 2.59, 7.691], [7.687, 6.714, 9.772], [1.283, 1.188, 12.15], [9.527, 10.202, 9.153], [7.902, 5.614, 10.907], [0.786, 3.398, 5.655], [2.906, 4.98, 12.786], [1.622, 10.105, 12.063], [9.682, 9.394, 10.519], [3.744, 8.089, 10.863], [0.524, 5.877, 11.545], [2.064, 4.099, 7.992], [3.388, 9.425, 9.878], [2.949, 9.589, 12.84], [1.741, 9.798, 6.019], [8.636, 4.227, 11.257], [8.673, 8.107, 7.461], [3.147, 9.31, 8.217], [10.043, 7.142, 11.648], [5.563, 8.951, 12.51], [6.916, 8.054, 12.284], [3.262, 2.797, 5.953], [2.335, 5.307, 9.063], [7.157, 7.956, 10.684], [6.166, 0.927, 12.662], [5.056, 1.186, 11.48], [8.303, 8.786, 12.834], [0.245, 10.005, 6.553], [3.995, 2.753, 23.455], [5.501, 2.282, 19.867], [2.403, 0.829, 17.724], [1.553, 2.753, 23.515], [8.969, 8.089, 19.31], [2.702, 4.502, 23.09], [9.202, 8.002, 21.501], [1.163, 2.527, 18.192], [0.114, 6.251, 21.991], [9.243, 9.757, 23.451], [10.33, 6.269, 19.78], [8.066, 10.004, 19.117], [7.738, 7.671, 17.523], [5.11, 9.797, 19.905], [6.159, 8.984, 15.201], [9.242, 2.756, 23.453], [6.801, 2.754, 23.508], [2.701, 1.002, 23.088], [6.482, 1.004, 21.69], [5.058, 6.298, 19.813], [7.948, 4.504, 23.082], [3.609, 4.629, 19.408], [1.553, 9.75, 23.514], [0.116, 2.754, 21.985], [9.205, 1.01, 21.497], [5.278, 5.704, 14.056], [3.908, 0.921, 19.373], [3.994, 7.519, 13.891], [8.853, 6.44, 15.267], [8.861, 9.855, 16.003], [2.702, 8.001, 23.091], [4.042, 10.294, 15.252], [1.096, 6.39, 17.869], [5.364, 6.254, 21.981], [6.478, 4.504, 21.691], [7.949, 8.003, 23.083], [7.949, 2.941, 19.986], [6.001, 2.905, 16.877], [3.954, 1.004, 21.503], [7.758, 6.263, 19.528], [6.802, 6.255, 23.506], [3.995, 9.756, 23.46], [6.265, 6.232, 18.093], [3.953, 8.008, 21.504], [3.818, 8.151, 19.361], [7.951, 1.004, 23.08], [1.23, 1.003, 21.699], [0.117, 9.752, 21.984], [0.028, 3.13, 19.697], [9.018, 4.611, 19.373], [7.523, 1.732, 17.79], [5.364, 2.754, 21.982], [5.036, 4.442, 18.027], [5.117, 8.014, 17.833], [7.454, 4.552, 17.397], [1.228, 4.505, 21.704], [1.555, 6.252, 23.521], [3.998, 6.254, 23.457], [4.986, 1.226, 17.637], [6.803, 9.755, 23.509], [6.734, 6.757, 13.209], [2.81, 2.67, 19.541], [9.2, 4.51, 21.498], [3.951, 4.508, 21.501], [9.243, 6.253, 23.462], [3.962, 2.948, 16.084], [1.23, 7.998, 21.702], [4.258, 8.245, 16.0], [5.364, 9.755, 21.985], [7.99, 8.174, 15.645], [10.496, 0.75, 17.922], [6.48, 8.005, 21.692], [10.494, 8.142, 17.833], [10.06, 4.926, 17.579], [3.293, 4.748, 14.347], [8.755, 3.338, 15.084], [2.186, 4.404, 17.945], [7.232, 1.433, 19.695], [3.605, 1.17, 16.352], [2.554, 9.758, 19.615], [5.291, 6.45, 15.96], [7.4, 2.857, 14.078], [2.581, 6.447, 19.3], [2.416, 4.226, 15.998], [0.053, 9.452, 19.864], [6.53, 1.562, 15.214], [3.786, 1.638, 12.411], [2.62, 8.402, 17.401], [1.102, 9.704, 18.384], [8.716, 0.313, 17.517], [6.222, 4.058, 14.812], [1.192, 2.965, 16.138], [8.874, 4.87, 16.129], [5.733, 0.109, 14.34]]}, "structure_after_r2SCAN": {"cell_angstrom": [10.5, 10.5, 29.0], "elements": "O O O O O Si Si O O O O O O O Si O O Si O O O Si Si Si Si O O Si O O O Si O Si O O O O O O O Si O O O Si O Si O O Si Si O O Si O Si O O Si Si O O O Si O Si O O Si O Si O O O O Hf Hf O Hf Hf O O O O O O O O Hf O O Hf Hf O Hf O Hf Hf O O O Hf O Hf Hf O Hf O Hf O O O O Hf O Hf Hf O Hf O Hf O Hf O O O O O O O O O O O O O O O Hf Hf Hf O O O O O O O Ti Ga O O Ti O Ti O O O O Ti Ga O O Ga Ga", "tags": "0001000011000001111000010111010011111001001001101011111011010011100111102112122122111112222121222111112112221121221212221112111222121122212121121111111111111111111111", "positions_angstrom": [[8.595, 2.858, 5.479], [7.49, 2.323, 7.789], [4.572, 2.184, 8.073], [4.538, 5.552, 12.096], [8.938, 7.068, 8.73], [7.246, 3.088, 6.38], [4.482, 1.883, 6.484], [7.182, 4.684, 6.662], [7.952, 3.357, 12.243], [4.586, 10.54, 10.322], [0.291, 10.341, 8.143], [3.583, 8.041, 6.027], [9.866, 8.601, 6.437], [5.073, 6.066, 6.591], [10.054, 2.414, 6.081], [10.205, 4.621, 11.821], [1.886, 6.166, 12.506], [4.116, 2.935, 9.457], [2.78, 2.18, 10.07], [5.875, 2.416, 5.8], [7.478, 7.368, 6.628], [3.532, 6.531, 6.631], [8.811, 2.454, 8.711], [4.076, 8.452, 12.41], [6.568, 6.095, 7.165], [8.882, 3.679, 9.715], [1.96, 9.915, 10.489], [2.562, 2.245, 11.679], [2.935, 6.519, 8.151], [3.715, 4.525, 9.645], [10.207, 0.818, 5.743], [3.209, 9.513, 6.614], [2.337, 3.762, 12.099], [9.78, 8.727, 11.939], [0.436, 9.451, 12.773], [2.271, 6.288, 15.888], [8.986, 1.138, 9.62], [2.65, 5.409, 5.817], [6.499, 6.269, 8.786], [5.376, 2.537, 10.442], [4.184, 0.282, 6.239], [2.167, 3.931, 6.358], [1.185, 5.796, 10.028], [8.343, 9.506, 8.256], [10.048, 2.59, 7.691], [7.699, 6.722, 9.754], [1.393, 1.27, 12.213], [9.527, 10.202, 9.153], [7.97, 5.641, 10.887], [0.786, 3.398, 5.655], [3.103, 5.082, 12.622], [1.697, 10.181, 12.079], [9.752, 9.381, 10.49], [3.753, 8.139, 10.808], [0.604, 5.93, 11.552], [2.064, 4.099, 7.992], [3.406, 9.479, 9.853], [3.014, 9.611, 12.824], [1.741, 9.798, 6.019], [8.746, 4.274, 11.198], [8.673, 8.107, 7.461], [3.147, 9.31, 8.217], [10.127, 7.186, 11.713], [5.627, 8.991, 12.376], [6.994, 8.142, 12.206], [3.262, 2.797, 5.953], [2.335, 5.307, 9.063], [7.241, 8.012, 10.617], [6.314, 0.909, 12.455], [5.146, 1.213, 11.378], [8.37, 8.893, 12.789], [0.245, 10.005, 6.553], [4.421, 3.054, 23.203], [5.935, 2.547, 19.576], [2.765, 1.078, 17.508], [1.979, 3.054, 23.264], [9.346, 8.383, 19.064], [3.129, 4.803, 22.838], [9.629, 8.303, 21.249], [1.548, 2.779, 17.997], [0.54, 6.552, 21.739], [9.67, 10.058, 23.199], [10.742, 6.581, 19.542], [8.467, 10.298, 18.864], [8.081, 7.953, 17.275], [5.517, 10.07, 19.66], [6.432, 9.121, 14.98], [9.669, 3.057, 23.202], [7.228, 3.055, 23.256], [3.128, 1.303, 22.837], [6.908, 1.305, 21.438], [5.46, 6.587, 19.586], [8.375, 4.804, 22.83], [3.968, 4.92, 19.195], [1.979, 10.051, 23.262], [0.542, 3.055, 21.733], [9.631, 1.311, 21.246], [5.468, 5.782, 13.948], [4.312, 1.185, 19.137], [4.137, 7.578, 13.808], [9.165, 6.708, 14.991], [9.153, 10.157, 15.711], [3.128, 8.302, 22.839], [4.331, 10.459, 15.079], [1.509, 6.735, 17.665], [5.79, 6.555, 21.729], [6.904, 4.805, 21.439], [8.375, 8.304, 22.831], [8.359, 3.248, 19.74], [6.325, 3.171, 16.76], [4.381, 1.305, 21.252], [8.156, 6.576, 19.314], [7.228, 6.556, 23.255], [4.421, 10.057, 23.209], [6.646, 6.518, 17.881], [4.38, 8.309, 21.252], [4.201, 8.437, 19.153], [8.378, 1.305, 22.829], [1.657, 1.304, 21.448], [0.544, 10.052, 21.732], [0.417, 3.425, 19.455], [9.414, 4.936, 19.124], [7.913, 2.028, 17.548], [5.791, 3.055, 21.73], [5.395, 4.714, 17.832], [5.445, 8.266, 17.589], [7.843, 4.841, 17.23], [1.655, 4.806, 21.452], [1.981, 6.552, 23.27], [4.424, 6.555, 23.206], [5.365, 1.415, 17.39], [7.229, 10.056, 23.257], [6.895, 6.822, 13.092], [3.222, 2.938, 19.305], [9.626, 4.811, 21.247], [4.377, 4.809, 21.249], [9.67, 6.554, 23.21], [4.258, 3.183, 15.991], [1.656, 8.299, 21.45], [4.505, 8.393, 15.803], [5.79, 10.056, 21.733], [8.316, 8.452, 15.381], [10.851, 1.018, 17.659], [6.906, 8.306, 21.44], [10.831, 8.452, 17.579], [10.426, 5.332, 17.333], [3.554, 4.801, 14.156], [9.097, 3.584, 14.968], [2.494, 4.697, 17.794], [7.676, 1.719, 19.468], [3.968, 1.38, 16.138], [2.953, 10.05, 19.392], [5.559, 6.614, 15.79], [7.729, 3.032, 14.032], [2.976, 6.738, 19.117], [2.75, 4.483, 15.859], [0.448, 9.745, 19.625], [6.827, 1.719, 15.024], [3.911, 1.665, 12.366], [2.911, 8.636, 17.234], [1.477, 9.989, 18.148], [9.074, 0.597, 17.239], [6.521, 4.226, 14.767], [1.473, 3.282, 15.977], [9.227, 5.175, 15.918], [6.002, 0.262, 14.177]]}, "run_times": ["melt and quench of 2 cells with the learned potential PET-MAD, 64 runs (166 atoms): 3,446 to 5,649 s each on 4 vCPUs (AMD EPYC).", "r²SCAN relaxation, 128 runs (166 atoms): 92 to 744 s each on 16 vCPUs (AMD EPYC, Intel Xeon).", "HSE06 single point, 4 runs (166 atoms): 446 to 1,304 s each on 16 vCPUs (AMD EPYC, Intel Xeon)."]}